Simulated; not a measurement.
{"series": "Si(CH3)2(N(CH3)2)* → N(CH3)2* + Si(CH3)2*, on the clean faces of conductors", "what_changes": "the face", "about": "These values are gathered from the members' own records, and the series may have further members that aren't given here. A pair of members is compared in the methods that have both. The methods disagree on it if two put it in opposite orders, each by more than any stated margin, and it's otherwise too close to tell if one is within that margin. Signs are counted likewise. A percentage is null where the mean size is within the margin. Agreement between methods doesn't show that they're right.", "quantities": [{"quantity": "the reaction's energy, in eV", "methods_and_checks": ["Plane-wave PAW DFT. rev-vdW-DF2 made the structures and vibrations, from starts that learned potentials proposed, and r²SCAN+rVV10, optB88-vdW and RPBE are single points on those structures. optB88-vdW is close kin to rev-vdW-DF2, so their agreement shows little, and RPBE has no dispersion, so it binds large fragments too weakly. A star marks what is adsorbed. Each fragment is alone in its cell on a clean face, where a film that grows is crowded and rough. Energies are electronic, with no zero-point energy unless they say so. Against 9 binding energies of H, O and small molecules on Ru, Rh and Ir, derived from measurements, the mean absolute error was 0.33 eV (29% of the mean size) in rev-vdW-DF2, 0.49 (43%) in r²SCAN+rVV10, 0.33 (29%) in optB88-vdW and 0.29 (25%) in RPBE. In rev-vdW-DF2, all of them were too strong. RPBE's error is mostly that of NH₃ and two alkanes, which it binds too weakly or not at all. In rev-vdW-DF2, 7 differences between them of over 0.2 eV (0.61 on average) were 25% off, and 100% had the right sign. So rev-vdW-DF2 missed our pass mark (0.2 eV and 25%, with differences under 50% off and 85% right in sign). Trends between faces are barely tested. No measured case had a halogen, a precursor or a large ligand, or was on Mo or a compound."], "members": [{"member": "Mo(110)", "rev-vdW-DF2": -0.05, "r²SCAN+rVV10": -0.06, "optB88-vdW": 0.0, "RPBE": -0.13}, {"member": "W(110)", "rev-vdW-DF2": -0.09, "r²SCAN+rVV10": -0.13, "optB88-vdW": -0.02, "RPBE": -0.17}], "agreement": {"margin": 0.05, "all methods but RPBE": {"on_each_member's_sign": {"agree": 0, "disagree": 0, "too_close_to_tell": 2}, "on_each_pair's_order": {"agree": 0, "disagree": 0, "too_close_to_tell": 1}}, "all methods": {"on_each_member's_sign": {"agree": 0, "disagree": 0, "too_close_to_tell": 2}, "on_each_pair's_order": {"agree": 0, "disagree": 0, "too_close_to_tell": 1}}, "r²SCAN+rVV10 against rev-vdW-DF2": {"on_each_member's_sign": {"agree": 1, "disagree": 0, "too_close_to_tell": 1}, "on_each_pair's_order": {"agree": 0, "disagree": 0, "too_close_to_tell": 1}, "mean_difference": -0.025, "mean_absolute_difference_as_percent_of_the_mean_size": 35.7, "mean_absolute_difference_in_changes_between_members_as_percent_of_their_mean_size": null}, "optB88-vdW against rev-vdW-DF2": {"on_each_member's_sign": {"agree": 0, "disagree": 0, "too_close_to_tell": 2}, "on_each_pair's_order": {"agree": 0, "disagree": 0, "too_close_to_tell": 1}, "mean_difference": 0.06, "mean_absolute_difference_as_percent_of_the_mean_size": 85.7, "mean_absolute_difference_in_changes_between_members_as_percent_of_their_mean_size": null}, "RPBE against rev-vdW-DF2": {"on_each_member's_sign": {"agree": 1, "disagree": 0, "too_close_to_tell": 1}, "on_each_pair's_order": {"agree": 0, "disagree": 0, "too_close_to_tell": 1}, "mean_difference": -0.08, "mean_absolute_difference_as_percent_of_the_mean_size": 114.3, "mean_absolute_difference_in_changes_between_members_as_percent_of_their_mean_size": null}}}, {"quantity": "the barrier, as the rise from the reactants to the highest of them, the top and the products, in eV", "methods_and_checks": ["Plane-wave PAW DFT. rev-vdW-DF2 made the structures and vibrations, from starts that learned potentials proposed, and r²SCAN+rVV10, optB88-vdW and RPBE are single points on those structures. optB88-vdW is close kin to rev-vdW-DF2, so their agreement shows little, and RPBE has no dispersion, so it binds large fragments too weakly. A star marks what is adsorbed. Each fragment is alone in its cell on a clean face, where a film that grows is crowded and rough. Energies are electronic, with no zero-point energy unless they say so. Against 15 barriers of small molecules on Ru, Rh, Ir and NiAl, derived from measurements (three are those of functionals that match molecular beams, one of them RPBE), the mean absolute error was 0.41 eV (46% of the mean size) in rev-vdW-DF2, 0.50 (55%) in r²SCAN+rVV10, 0.35 (39%) in optB88-vdW and 0.16 (18%) in RPBE. On average rev-vdW-DF2 put the 7 from the gas 0.56 eV (77%) too low, the 5 splittings on the surface 0.29 eV (31%) too low and the 3 recombinations 0.28 eV (22%) too high. In rev-vdW-DF2, 29 differences between them of over 0.2 eV (0.87 on average) were 58% off, and 86% had the right sign. So rev-vdW-DF2 missed our pass mark (0.2 eV and 25%, with differences under 50% off and 85% right in sign). RPBE met it. Trends between faces are barely tested. No measured case had a halogen, a precursor or a large ligand, or was on Mo or a silicide."], "members": [{"member": "Mo(110)", "rev-vdW-DF2": 0.71, "r²SCAN+rVV10": 0.75, "optB88-vdW": 0.74, "RPBE": 0.7}, {"member": "W(110)", "rev-vdW-DF2": 0.68, "r²SCAN+rVV10": 0.73, "optB88-vdW": 0.7, "RPBE": 0.62}], "agreement": {"margin": 0.05, "all methods but RPBE": {"on_each_member's_sign": {"agree": 2, "disagree": 0}, "on_each_pair's_order": {"agree": 0, "disagree": 0, "too_close_to_tell": 1}}, "all methods": {"on_each_member's_sign": {"agree": 2, "disagree": 0}, "on_each_pair's_order": {"agree": 0, "disagree": 0, "too_close_to_tell": 1}}, "r²SCAN+rVV10 against rev-vdW-DF2": {"on_each_member's_sign": {"agree": 2, "disagree": 0}, "on_each_pair's_order": {"agree": 0, "disagree": 0, "too_close_to_tell": 1}, "mean_difference": 0.045, "mean_absolute_difference_as_percent_of_the_mean_size": 6.5, "mean_absolute_difference_in_changes_between_members_as_percent_of_their_mean_size": null}, "optB88-vdW against rev-vdW-DF2": {"on_each_member's_sign": {"agree": 2, "disagree": 0}, "on_each_pair's_order": {"agree": 0, "disagree": 0, "too_close_to_tell": 1}, "mean_difference": 0.025, "mean_absolute_difference_as_percent_of_the_mean_size": 3.6, "mean_absolute_difference_in_changes_between_members_as_percent_of_their_mean_size": null}, "RPBE against rev-vdW-DF2": {"on_each_member's_sign": {"agree": 2, "disagree": 0}, "on_each_pair's_order": {"agree": 0, "disagree": 0, "too_close_to_tell": 1}, "mean_difference": -0.035, "mean_absolute_difference_as_percent_of_the_mean_size": 5.0, "mean_absolute_difference_in_changes_between_members_as_percent_of_their_mean_size": null}}}]}